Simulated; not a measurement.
{"material": "amorphous SiO₂/largely crystalline HfO₂ with an oxide layer of 75% Y and 25% Tl", "family": "dipole layers between amorphous silica and largely crystalline hafnia", "design": {"dopant": "Tl", "codopant": "Y", "share": 75}, "added_cations_1e14_per_cm2": {"Tl": 1.81, "Y": 5.44}, "method": "Learned potentials made this structure. NEP89 quenched the two films, and PET-MAD relaxed them, and then, with every mass set to 25 u, melted the middle of the stack at 5000 K, held it at 3200 K for 4.5 ps, cooled it to 1400 K in 9 ps and then to 100 K, and relaxed it. r²SCAN at 500 eV (PAW, Γ point, dipole correction) then relaxed it for up to 12 steps, towards 0.12 eV/Å. Atoms tagged 0 stayed where the potentials put them, and those tagged 2 moved as one body. The undoped stacks' and crystalline oxides' values were calculated beforehand in the DFT code, with the same PAW files. A threshold shift is the vacuum step of a blank, which is the same stack with a layer of HfO₂, less this stack's.", "check_against_measurements": "This method missed its check: for six elements, differences between mean shifts were 0.32 V off, where 0.25 was allowed and predicting no change gives 0.44. That supports a large change's direction, and not its size. The other quantities are unchecked. No measured shift was compared for Tl. Measured with Y alone, in other stacks: −0.14 V for 0.1 nm of its oxide, and −0.22 V for 0.7 nm (Zheng et al., IEEE Transactions on Electron Devices, 2022).", "limits": "There is no silicon channel, gate metal or fixed charge, and the layer was put at the interface by hand. The potentials have no explicit long-range electrostatics. PET-MAD's energies favour large dipoles more than r²SCAN's do, so it probably exaggerates differences between layers. The slab's free faces can set its gap. The melt's height is fixed by an assumed volume for each oxide, which the added thickness mostly repeats.", "note": "This is one small glass. Its step scatters from glass to glass by 0.6 to 1.2 V, depending on the layer, so only the mean of many is a prediction. A state's shares are as the DFT code divides it among the atoms, and another division would give other shares.", "zero_of_the_shifts": "The blank only adds HfO₂ to HfO₂, which should shift nothing, yet its vacuum step lies 0.26 ± 0.05 V from that of the stack with no layer, for an unknown cause. So the zero of these shifts is unsure by about that much, and those from the blank were mostly more negative than the measured ones.", "threshold_shift_of_all_cells_V": {"mean": -0.614, "standard_error": 0.071, "cells": 126, "mean_from_the_stack_with_no_layer": -0.345}, "r2SCAN": {"vacuum_step_hafnia_less_silica_eV": -0.413, "slab_gap_eV": 4.054, "highest_filled_state_shares": {"Si": 0.01, "O": 0.64, "Hf": 0.02, "Y": 0.01, "Tl": 0.31}, "lowest_empty_state_shares": {"Si": 0.04, "O": 0.44, "Hf": 0.09, "Y": 0.1, "Tl": 0.33}, "threshold_shift_V": -1.37, "largest_force_left_eV_per_angstrom": 0.093, "dopants": {"Tl": {"effective_coordination_number": 3.65, "oxygen_bond_angstrom": 2.657, "share_of_its_oxygens_on_Si": 0.5, "share_of_its_oxygens_on_Hf": 0.62}, "Y": {"effective_coordination_number": 5.45, "oxygen_bond_angstrom": 2.247, "share_of_its_oxygens_on_Si": 0.58, "share_of_its_oxygens_on_Hf": 0.42}}, "Si_O_Si_bridges": 41, "oxygens_on_one_Si": 14, "O_O_bonds": 0}, "structure_from_the_learned_potentials": {"cell_angstrom": [10.5, 10.5, 29.0], "elements": "Si Si Si O O Si O Si O O O O O Si O Si O Si O O O Si O O Si O O O O O Si Si Si O Si Si O Si O O O O Si O Si O O O O O Si Si O O O Si Si O O O Si O O Si O O O O O O O O O O Hf O Hf Hf Hf O O Hf O O O O O O Hf Hf O Hf Hf O O Hf Hf O O Hf Hf Hf O O O Hf O Hf O Hf Hf O O O O O Hf O O Hf O O O O O O O O O O Hf O O O O O Hf O O Hf O O O Hf Y O Y Y O O Y Y O O Y O Tl Tl O O O O", "tags": "011111111000010101011101111100100011001111100111110000000001000010010111211122221121122112212122121221212111221211121122111121211211222121222221111111111111111111", "positions_angstrom": [[6.223, 4.49, 6.495], [6.214, 4.37, 9.603], [8.466, 2.526, 10.483], [8.757, 1.986, 11.97], [9.443, 6.571, 14.07], [1.046, 5.705, 10.823], [0.874, 5.074, 9.351], [0.608, 1.487, 15.684], [10.295, 5.55, 11.888], [4.187, 0.811, 5.845], [7.568, 8.087, 5.947], [6.368, 3.982, 8.023], [7.666, 4.291, 5.748], [6.153, 5.298, 13.547], [9.73, 7.758, 7.428], [5.491, 9.977, 13.923], [4.166, 2.169, 8.039], [7.742, 9.296, 12.076], [9.373, 4.705, 7.682], [8.995, 9.915, 12.966], [4.7, 9.406, 15.217], [4.391, 9.666, 11.144], [4.89, 8.663, 6.3], [9.652, 1.414, 14.916], [9.14, 5.286, 13.142], [4.223, 6.61, 9.983], [6.631, 5.919, 9.929], [7.245, 10.372, 10.906], [3.679, 10.112, 8.138], [10.27, 10.38, 7.155], [7.478, 0.112, 9.298], [9.988, 9.17, 8.169], [6.169, 7.696, 6.756], [6.127, 0.39, 8.32], [5.725, 7.27, 9.74], [4.08, 5.371, 11.065], [9.416, 6.224, 5.398], [9.2, 7.764, 5.893], [9.791, 3.341, 10.058], [2.486, 5.208, 11.408], [4.911, 5.557, 12.459], [0.733, 9.823, 11.399], [1.489, 8.896, 10.316], [8.571, 9.499, 8.846], [10.389, 3.931, 8.694], [5.539, 8.574, 10.713], [8.306, 1.498, 9.258], [7.152, 3.439, 10.514], [1.08, 7.354, 10.78], [8.388, 7.971, 11.484], [9.216, 4.729, 6.052], [3.746, 9.859, 6.518], [6.428, 7.874, 8.379], [5.076, 3.48, 5.89], [2.205, 9.547, 5.978], [0.645, 10.102, 5.822], [0.906, 2.618, 6.153], [0.977, 9.071, 8.789], [0.717, 1.18, 5.35], [4.71, 4.128, 10.216], [3.995, 2.358, 6.419], [5.842, 6.102, 6.457], [2.51, 2.918, 6.027], [4.596, 0.791, 8.801], [4.509, 0.633, 10.4], [0.59, 2.769, 7.773], [10.373, 3.712, 5.476], [3.044, 9.02, 10.568], [10.183, 8.895, 5.127], [7.575, 5.36, 12.699], [6.588, 9.024, 13.2], [6.146, 3.796, 14.166], [9.763, 4.633, 22.051], [2.856, 0.76, 18.277], [7.874, 4.748, 18.472], [0.973, 0.083, 16.492], [1.014, 0.498, 22.344], [6.263, 8.406, 23.441], [2.759, 3.16, 23.443], [6.263, 9.88, 22.052], [4.557, 3.254, 20.106], [1.045, 10.097, 18.546], [6.262, 1.908, 21.858], [1.058, 8.606, 20.076], [6.089, 0.756, 18.135], [4.511, 1.863, 23.816], [1.013, 1.868, 23.816], [4.543, 0.707, 20.226], [6.304, 2.059, 19.723], [9.763, 3.162, 23.443], [2.764, 9.883, 22.057], [9.837, 7.521, 19.792], [6.26, 3.158, 23.443], [8.06, 6.014, 20.063], [1.013, 7.116, 23.817], [9.766, 8.41, 23.445], [4.478, 9.995, 18.574], [2.763, 1.91, 21.858], [9.679, 3.912, 18.284], [4.512, 0.496, 22.343], [4.51, 5.744, 22.336], [6.706, 7.297, 16.426], [6.266, 7.156, 21.854], [4.553, 6.018, 20.258], [8.009, 1.863, 23.814], [2.71, 7.387, 19.641], [8.03, 8.699, 16.175], [2.792, 2.156, 19.743], [8.014, 7.113, 23.81], [1.012, 5.749, 22.34], [6.224, 7.452, 19.738], [1.009, 4.31, 23.87], [7.947, 3.28, 19.968], [1.076, 3.252, 19.804], [1.626, 1.123, 14.35], [4.511, 4.304, 23.864], [9.738, 2.261, 19.732], [2.912, 5.941, 18.28], [9.769, 1.912, 21.86], [2.764, 8.408, 23.443], [0.716, 5.798, 16.629], [0.973, 2.858, 16.424], [3.005, 3.475, 18.095], [7.947, 0.781, 20.192], [8.011, 4.306, 23.866], [9.812, 0.852, 18.316], [9.765, 9.883, 22.056], [4.47, 8.533, 19.988], [7.985, 8.502, 19.744], [6.262, 4.63, 22.051], [1.188, 4.54, 18.077], [2.734, 8.788, 18.029], [4.514, 7.111, 23.81], [2.762, 7.16, 21.856], [9.773, 7.162, 21.857], [1.075, 0.779, 20.222], [8.012, 5.745, 22.339], [10.086, 8.578, 18.043], [2.76, 4.632, 22.054], [8.012, 0.494, 22.343], [4.515, 9.553, 23.868], [8.011, 9.555, 23.869], [1.015, 9.558, 23.873], [4.52, 4.695, 18.701], [9.996, 7.464, 16.046], [5.991, 8.621, 17.939], [7.807, 2.364, 13.979], [0.002, 0.889, 12.812], [6.04, 6.114, 18.155], [6.147, 0.925, 14.189], [2.47, 9.666, 15.171], [8.018, 9.998, 18.112], [6.22, 3.566, 18.1], [0.947, 8.443, 14.451], [10.242, 8.013, 12.609], [4.272, 9.973, 12.735], [1.515, 4.54, 14.65], [4.595, 2.416, 15.699], [9.474, 3.896, 13.828], [0.815, 6.042, 19.827], [6.068, 6.371, 14.766], [8.285, 6.153, 16.969]]}, "structure_after_r2SCAN": {"cell_angstrom": [10.5, 10.5, 29.0], "elements": "Si Si Si O O Si O Si O O O O O Si O Si O Si O O O Si O O Si O O O O O Si Si Si O Si Si O Si O O O O Si O Si O O O O O Si Si O O O Si Si O O O Si O O Si O O O O O O O O O O Hf O Hf Hf Hf O O Hf O O O O O O Hf Hf O Hf Hf O O Hf Hf O O Hf Hf Hf O O O Hf O Hf O Hf Hf O O O O O Hf O O Hf O O O O O O O O O O Hf O O O O O Hf O O Hf O O O Hf Y O Y Y O O Y Y O O Y O Tl Tl O O O O", "tags": "011111111000010101011101111100100011001111100111110000000001000010010111211122221121122112212122121221212111221211121122111121211211222121222221111111111111111111", "positions_angstrom": [[6.223, 4.49, 6.495], [6.19, 4.365, 9.592], [8.439, 2.529, 10.451], [8.734, 1.969, 11.919], [9.35, 6.605, 13.929], [1.032, 5.706, 10.77], [0.892, 5.066, 9.299], [0.625, 1.45, 15.516], [10.263, 5.555, 11.793], [4.187, 0.811, 5.845], [7.568, 8.087, 5.947], [6.368, 3.982, 8.023], [7.666, 4.291, 5.748], [6.129, 5.286, 13.424], [9.73, 7.758, 7.428], [5.516, 9.967, 13.897], [4.166, 2.169, 8.039], [7.728, 9.29, 12.016], [9.373, 4.705, 7.682], [8.999, 9.899, 12.872], [4.736, 9.396, 15.197], [4.398, 9.66, 11.138], [4.89, 8.663, 6.3], [9.666, 1.413, 14.766], [9.082, 5.303, 13.028], [4.214, 6.611, 9.913], [6.616, 5.906, 9.915], [7.209, 10.388, 10.875], [3.679, 10.112, 8.138], [10.27, 10.38, 7.155], [7.48, 0.119, 9.28], [9.988, 9.17, 8.169], [6.169, 7.696, 6.756], [6.127, 0.39, 8.32], [5.727, 7.264, 9.733], [4.045, 5.369, 10.987], [9.416, 6.224, 5.398], [9.2, 7.764, 5.893], [9.761, 3.362, 10.045], [2.463, 5.195, 11.345], [4.873, 5.542, 12.369], [0.738, 9.814, 11.338], [1.515, 8.882, 10.292], [8.571, 9.499, 8.846], [10.389, 3.931, 8.694], [5.534, 8.558, 10.711], [8.316, 1.501, 9.22], [7.104, 3.405, 10.491], [1.096, 7.343, 10.72], [8.342, 7.974, 11.375], [9.216, 4.729, 6.052], [3.746, 9.859, 6.518], [6.428, 7.874, 8.379], [5.076, 3.48, 5.89], [2.205, 9.547, 5.978], [0.645, 10.102, 5.822], [0.906, 2.618, 6.153], [0.977, 9.071, 8.789], [0.717, 1.18, 5.35], [4.668, 4.12, 10.145], [3.995, 2.358, 6.419], [5.842, 6.102, 6.457], [2.51, 2.918, 6.027], [4.596, 0.791, 8.801], [4.497, 0.632, 10.398], [0.59, 2.769, 7.773], [10.373, 3.712, 5.476], [3.059, 9.005, 10.562], [10.183, 8.895, 5.127], [7.53, 5.36, 12.553], [6.593, 9.016, 13.153], [6.142, 3.804, 14.074], [9.746, 4.595, 21.767], [2.842, 0.722, 17.99], [7.858, 4.716, 18.216], [0.936, 0.014, 16.268], [0.997, 0.46, 22.06], [6.246, 8.368, 23.157], [2.742, 3.122, 23.159], [6.246, 9.842, 21.768], [4.55, 3.231, 19.839], [1.025, 10.061, 18.308], [6.245, 1.87, 21.574], [1.052, 8.561, 19.813], [6.08, 0.732, 17.849], [4.494, 1.825, 23.532], [0.996, 1.83, 23.532], [4.532, 0.674, 19.928], [6.285, 2.025, 19.441], [9.745, 3.124, 23.16], [2.747, 9.845, 21.774], [9.813, 7.475, 19.537], [6.242, 3.121, 23.159], [8.045, 5.977, 19.8], [0.996, 7.078, 23.533], [9.749, 8.373, 23.161], [4.475, 9.968, 18.265], [2.746, 1.872, 21.574], [9.657, 3.879, 18.015], [4.495, 0.458, 22.059], [4.493, 5.707, 22.053], [6.735, 7.31, 16.219], [6.249, 7.119, 21.57], [4.539, 5.993, 19.979], [7.991, 1.826, 23.531], [2.698, 7.36, 19.358], [8.044, 8.709, 15.935], [2.789, 2.119, 19.463], [7.996, 7.076, 23.526], [0.995, 5.712, 22.057], [6.207, 7.422, 19.483], [0.992, 4.272, 23.586], [7.919, 3.256, 19.701], [1.068, 3.217, 19.532], [1.643, 1.092, 14.193], [4.494, 4.267, 23.58], [9.718, 2.243, 19.462], [2.904, 5.908, 18.007], [9.752, 1.875, 21.576], [2.746, 8.371, 23.159], [0.697, 5.751, 16.37], [1.003, 2.818, 16.248], [3.009, 3.443, 17.832], [7.933, 0.755, 19.903], [7.994, 4.268, 23.582], [9.809, 0.844, 18.046], [9.748, 9.845, 21.773], [4.438, 8.508, 19.684], [7.973, 8.464, 19.511], [6.245, 4.592, 21.767], [1.178, 4.5, 17.827], [2.706, 8.744, 17.709], [4.497, 7.074, 23.526], [2.744, 7.122, 21.572], [9.756, 7.124, 21.573], [1.065, 0.751, 19.95], [7.994, 5.707, 22.055], [10.05, 8.579, 17.822], [2.742, 4.595, 21.771], [7.995, 0.457, 22.06], [4.498, 9.515, 23.584], [7.994, 9.517, 23.585], [0.998, 9.521, 23.589], [4.515, 4.664, 18.441], [10.017, 7.473, 15.861], [6.022, 8.6, 17.713], [7.802, 2.366, 13.931], [0.009, 0.89, 12.694], [6.038, 6.086, 17.893], [6.158, 0.919, 14.125], [2.493, 9.591, 15.041], [8.022, 9.971, 17.886], [6.206, 3.532, 17.82], [0.983, 8.376, 14.28], [10.216, 8.01, 12.498], [4.278, 9.962, 12.728], [1.452, 4.518, 14.448], [4.477, 2.405, 15.498], [9.417, 3.932, 13.742], [0.788, 6.0, 19.537], [6.027, 6.394, 14.592], [8.312, 6.179, 16.778]]}, "run_times": ["melt and quench of 2 cells with the learned potential PET-MAD, 64 runs (162 atoms): 1,993 to 5,493 s each on 4 vCPUs (AMD EPYC, Intel Xeon).", "r²SCAN relaxation, 126 runs (162 atoms): 98 to 1,571 s each on 16 vCPUs (AMD EPYC, Intel Xeon).", "HSE06 single point, 3 runs (162 atoms): 834 to 1,563 s each on 16 vCPUs (Intel Xeon)."]}